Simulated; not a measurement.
{"formula": "Rb2NaAl6F21", "space_group": "C2", "property": "electric field gradients and quadrupole couplings", "method": {"name": "r²SCAN", "program": "dft", "known_error": "In our tests on 74 crystals, 83 quadrupole couplings of various elements lay typically 10% from the measured ones, and within 25% four times in five, though small ones can be far off."}, "notes": ["The gradients are for atoms at rest. Vzz is the tensor's principal value of largest size. A coupling is the size of eQVzz/h, for the isotope's tabulated quadrupole moment Q (Stone, IAEA, INDC(NDS)-0833, 2021). A site's number counts its element's sites in the structure's order.", "The remaining notes are on the crystal's structure and ground state.", "The gap of a halide in r²SCAN is typically 25 to 35% too narrow, by our tests."], "values": {"sites": {"Rb": {"Vzz_1e21_V_per_m2": 1.54, "asymmetry": 0.55, "isotope": "87Rb", "quadrupole_coupling_size_MHz": 4.98, "highest_NQR_line_MHz": 2.61}, "Na": {"Vzz_1e21_V_per_m2": 0.84, "asymmetry": 0.29, "isotope": "23Na", "quadrupole_coupling_size_MHz": 2.11, "highest_NQR_line_MHz": 1.07}, "Al1": {"Vzz_1e21_V_per_m2": -1.43, "asymmetry": 0.22, "Vzz_axis": "towards a neighbouring F", "isotope": "27Al", "quadrupole_coupling_size_MHz": 5.06, "highest_NQR_line_MHz": 1.5}, "Al2": {"Vzz_1e21_V_per_m2": -1.68, "asymmetry": 0.16, "Vzz_axis": "towards a neighbouring F", "isotope": "27Al", "quadrupole_coupling_size_MHz": 5.96, "highest_NQR_line_MHz": 1.78}, "Al3": {"Vzz_1e21_V_per_m2": -1.34, "asymmetry": 0.19, "Vzz_axis": "towards a neighbouring F", "isotope": "27Al", "quadrupole_coupling_size_MHz": 4.74, "highest_NQR_line_MHz": 1.41}, "F1": {"Vzz_1e21_V_per_m2": 12.3, "asymmetry": 0.03}, "F2": {"Vzz_1e21_V_per_m2": 10.4, "asymmetry": 0.29}, "F3": {"Vzz_1e21_V_per_m2": 10.8, "asymmetry": 0.24}, "F4": {"Vzz_1e21_V_per_m2": 5.95, "asymmetry": 0.12}, "F5": {"Vzz_1e21_V_per_m2": 6.34, "asymmetry": 0.06}, "F6": {"Vzz_1e21_V_per_m2": 6.44, "asymmetry": 0.06}, "F7": {"Vzz_1e21_V_per_m2": 10.7, "asymmetry": 0.29}, "F8": {"Vzz_1e21_V_per_m2": 10.8, "asymmetry": 0.22}, "F9": {"Vzz_1e21_V_per_m2": 10.5, "asymmetry": 0.33}, "F10": {"Vzz_1e21_V_per_m2": 10.6, "asymmetry": 0.29}, "F11": {"Vzz_1e21_V_per_m2": 12.4, "asymmetry": 0.06}}}, "structure": {"cell": {"a": 12.044, "b": 6.975, "c": 10.149, "beta": 113.2}, "sites": [["Rb", "4c", 0.1368, 0, 0.9067], ["Na", "2a", 0, 0.4787, 0], ["Al", "4c", 0.0635, 0.4651, 0.6909], ["Al", "4c", 0.1867, 0.2154, 0.31], ["Al", "4c", 0.1867, 0.716, 0.307], ["F", "2b", 0, 0.5127, 0.5], ["F", "4c", 0.0347, 0.6489, 0.2861], ["F", "4c", 0.0526, 0.2839, 0.3397], ["F", "4c", 0.1075, 0.2239, 0.1252], ["F", "4c", 0.1231, 0.4222, 0.8757], ["F", "4c", 0.1402, 0.717, 0.12], ["F", "4c", 0.1454, 0.9647, 0.3118], ["F", "4c", 0.1603, 0.2833, 0.6641], ["F", "4c", 0.1754, 0.6495, 0.712], ["F", "4c", 0.2308, 0.4656, 0.3133], ["F", "4c", 0.2305, 0.7045, 0.4989]], "relaxed_in": "r²SCAN", "starting_structure": "a measured one from the Crystallography Open Database"}, "ground_state": {"method": "r²SCAN", "program": "dft", "energy_above_hull_meV_per_atom": 1, "magnetic_order": "none"}, "notes_on_the_results": {"notes": ["By Löwdin's projections, Al1's p orbital along the axis of Vzz holds 0.36 electrons, and the two across it 0.36 each on average; Al2's p orbital along the axis of Vzz holds 0.36 electrons, and the two across it 0.36 each on average; Al3's p orbital along the axis of Vzz holds 0.36 electrons, and the two across it 0.36 each on average. These counts move charge from anions to cations, so they compare only between sites with like neighbours, and to about 0.03 electron. In our tests an imbalance of under 0.2 electron followed the gradient poorly."]}, "run_times": {"this_property": ["r²SCAN single point with electric field gradients (30 atoms, 96 k-points): 12 s on 16 vCPUs (AMD EPYC).", "r²SCAN single point (30 atoms, 96 k-points): 24 s on 16 vCPUs (AMD EPYC).", "Together these used 9.6 vCPU-minutes."]}}